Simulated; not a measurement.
{"formula": "AgHgSI", "space_group": "Pmma", "property": "refractive index and optical absorption", "method": {"name": "r²SCAN+rVV10 by independent particles, moved to HSE06's gap, without excitons, local fields, phonons or spin–orbit coupling", "program": "dft", "known_error": "In our tests on 54 crystals with direct gaps over 1.2 eV, it missed the refractive index measured below the gap by 3% on average, while Abbe numbers were about a quarter too high, and absorption near the edge was often only half the measured."}, "notes": ["If p, d or f levels of Hg and I form a band edge, spin–orbit coupling mixes them, which can brighten a weak or forbidden transition, though not one that parity forbids, and can shrink the spread between polarisations.", "The onsets share the error of HSE06's gap. In our tests on 80 compounds of Cu or Ag, HSE06 missed the measured gap by 0.35 eV on average, and was usually too narrow.", "The remaining notes are on the crystal's structure and ground state.", "r²SCAN+rVV10 puts Cu's and Ag's filled d levels too high, so such a compound's gap is typically 0.6 to 1.1 eV too narrow, and can close."], "caution": "Some of these results are doubtful; see the notes after them.", "values": {"refractive_index_at_long_wavelengths": 2.44, "electronic_permittivity": 5.97, "refractive_index_at_589_nm": 2.63, "refractive_index_at_589_nm_by_polarisation": {"along a": 2.66, "along b": 2.52, "along c": 2.71}, "birefringence_at_long_wavelengths": 0.166, "birefringence_at_589_nm": 0.188, "abbe_number": null, "onset_of_direct_absorption_at_1_per_μm_eV": 2.52, "onset_above_band_gap_eV": 0.18, "onset_of_direct_absorption_at_10_per_μm_eV": 3.44, "direct_absorption_at_589_nm_per_μm": 0, "efficiency_of_an_ideal_solar_cell_0.5_μm_thick_by_direct_absorption_percent": 11.3}, "structure": {"cell": {"a": 9.77, "b": 4.659, "c": 10.083}, "sites": [["Ag", "4i", 0.0841, 0, 0.2859], ["Hg", "2b", 0, 0.5, 0], ["Hg", "2f", 0.25, 0.5, 0.7357], ["S", "4j", 0.006, 0.5, 0.7617], ["I", "2e", 0.25, 0, 0.0219], ["I", "2e", 0.25, 0, 0.5149]], "relaxed_in": "r²SCAN+rVV10", "starting_structure": "a measured one from the Crystallography Open Database"}, "ground_state": {"method": "r²SCAN+rVV10", "program": "dft", "energy_above_hull_meV_per_atom": 0, "magnetic_order": "none"}, "notes_on_the_results": {"notes": ["Every transition is moved up by 0.68 eV, which makes the least direct gap 2.44 eV, as in HSE06. The band gap in HSE06 is 2.34 eV, and without phonons nothing is absorbed between the two.", "The transition across r²SCAN+rVV10's least direct gap, at Γ, is weak: its Kane energy 2|p|²/m is 0.95 eV, as a mean over polarisations (0.00 along a, 2.8 along b and 0.00 along c). The first transition at that point whose mean Kane energy is 1 eV or more lies 0.18 eV higher.", "Some polarisation reaches 1 per μm at 2.44 eV, and at 2.76 eV all of them do, a spread of 0.32 eV. By axis, it is first reached at 2.60 eV along a, 2.44 eV along b and 2.76 eV along c.", "Up to 9 eV, the mean ε₂, smoothed, has peaks of 6.7 at 4.4 eV, 7.6 at 5.4 eV and 7.6 at 7.1 eV.", "The mean index rises by 0.2128 from 656 to 486 nm, for an Abbe number of 7.7, which doesn't count, since the crystal absorbs at or near those wavelengths.", "Sunlight (AM1.5G) offers 8.4 mA/cm² above the band gap of 2.34 eV, of which a film 500 nm thick on a mirror, with no reflection at its front, absorbs 6.0 by direct transitions. With only the radiative loss of a perfect absorber with that gap, a film's efficiency would be 11.3%.", "Spin–orbit coupling, which is left out, narrows the least direct gap by 0.13 eV, and may move the onsets by as much."]}, "run_times": {"this_property": ["HSE06 single point with band energies (16 atoms, 45 k-points, bands at 9 k-points): 46 s on 32 vCPUs (AMD EPYC).", "r²SCAN+rVV10 single point with independent-particle optics, 2 runs (16 atoms, 32 k-points): 64 s (1 k-point for the optics, 30 empty bands) and 13 min (82 empty bands) on 4 vCPUs (AMD EPYC).", "Together these used 80 vCPU-minutes."]}}